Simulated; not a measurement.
{"formula": "Bi12GeO20", "space_group": "I23", "property": "relaxed structure and ground state", "method": {"name": "BEEF-vdW", "program": "VASP 6.6.1", "in_general": "The crystal is relaxed with density functional theory in VASP, a plane-wave PAW code, using BEEF-vdW, a nonlocal van der Waals functional that was trained on molecules, solids and surfaces, with spin. DFT starts from a learned potential's guess (PET-MAD or PET-OMat) where that lies near the starting structure, and from the starting structure too where the guess goes far. A few collinear magnetic orders are tried wherever a moment survives, and the relaxation keeps the starting symmetry unless such an order lowers it. All this is at 0 K, for perfectly ordered crystals, without zero-point energy, spin–orbit coupling or a Hubbard U. VASP gives the energies, forces and stresses, and our own optimiser moves the atoms and the cell, with the stress corrected for the finite cutoff.", "caveats": ["Spin–orbit coupling, which is left out, may narrow this gap. In our tests on 266 insulators with bismuth, pooled over methods from PBE and r²SCAN to hybrids and G₀W₀, it took 0.45 eV off the gap in the median, and up to 1.7."]}, "values": {"volume_Å3_per_atom": 17.01, "density_g_per_cm3": 8.58, "formation_energy_eV_per_atom": -1.289, "band_gap_eV": 2.57, "least_direct_gap_eV": 2.87, "magnetic_order": "none"}, "structure": {"cell": {"a": 10.392}, "sites": [["Bi", "24f", 0.0167, 0.1781, 0.6824], ["Ge", "2a", 0, 0, 0], ["O", "8c", 0.1, 0.1, 0.1], ["O", "8c", 0.3053, 0.3053, 0.3053], ["O", "24f", 0.0129, 0.3671, 0.2516]], "relaxed_in": "BEEF-vdW", "starting_structure": "a measured one from the Crystallography Open Database", "before_relaxation": {"space_group": "I23", "cell": {"a": 10.145}, "sites": [["Bi", "24f", 0.0157, 0.1759, 0.6816], ["Ge", "2a", 0, 0, 0], ["O", "8c", 0.0977, 0.0977, 0.0977], ["O", "8c", 0.3019, 0.3019, 0.3019], ["O", "24f", 0.0145, 0.3655, 0.2477]]}}, "measured": ["Measured at an unlisted temperature: a = 10.145 Å (Abrahams et al., Journal of Chemical Physics 47, 4034, 1967; COD 1534137). The relaxed volume is 7.5% larger. In the measured cell, the relaxed fractional coordinates put every atom within 0.06 Å of its measured place."], "notes_on_the_results": {"notes": ["Relaxed Bi₁₂GeO₂₀: space group I23, 33 atoms in the primitive cell, 17.01 Å³ per atom, 8.58 g/cm³", "Neighbours: Bi has 5 O (3 at 2.10 to 2.26 and 2 at 2.66 to 2.69 Å) [1 more O at 3.19 Å]. Ge has 4 O at 1.80 Å [GeO₄ tetrahedron]. O1 has 1 Ge at 1.80 Å and 3 Bi at 2.69 Å. O2 has 3 Bi at 2.25 Å. O3 has 3 Bi (1 at 2.10, 1 at 2.26 and 1 at 2.66 Å, the nearest two 121° apart). The shortest Bi–Bi distance is 3.72 Å and Bi–Ge 3.79 Å.", "Formation energy: −1.289 eV per atom, from rhombohedral Bi (space group R-3m), Ge (space group Fd-3m) and O₂ molecules.", "Magnetism: no moments survive from a start with parallel spins.", "Band gap (BEEF-vdW): 2.57 eV, indirect, from Γ to H. The least direct gap is 2.87 eV, at a point near k = (0.58, 0.05, 0). Spin–orbit coupling, which is left out, may narrow this gap. In our tests on 266 insulators with bismuth, pooled over methods from PBE and r²SCAN to hybrids and G₀W₀, it took 0.45 eV off the gap in the median, and up to 1.7. Here k is in the reciprocal axes of the conventional cell."]}, "run_times": {"this_calculation": ["VASP, BEEF-vdW single point (33 atoms, 2×2×2 k-mesh, spin-polarised, light settings): 2.4 min on 32 vCPUs (Intel Xeon).", "The learned potential PET-OMat, finite-difference Hessian to precondition DFT's relaxation, 2 runs (33 atoms): 10 to 12 s each on 4 vCPUs (AMD EPYC).", "VASP, BEEF-vdW relaxation, 2 runs (33 atoms): 7.5 min (2×2×2 k-mesh, 4 steps) and 12 min (32 k-points, 3 steps) on 32 vCPUs (AMD EPYC).", "VASP, BEEF-vdW single point with band energies (33 atoms, 3×3×3 k-mesh, bands at 81 k-points): 16 min on 32 vCPUs (AMD EPYC).", "Together these used 20 vCPU-hours."]}}